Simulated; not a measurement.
{"material": "amorphous SiO₂/largely crystalline HfO₂ with an oxide layer of 50% In and 50% Na", "family": "dipole layers between amorphous silica and largely crystalline hafnia", "design": {"dopant": "Na", "codopant": "In", "share": 50}, "added_cations_1e14_per_cm2": {"In": 3.63, "Na": 3.63}, "method": "Learned potentials made this structure. NEP89 quenched the two films, and PET-MAD relaxed them, and then, with every mass set to 25 u, melted the middle of the stack at 5000 K, held it at 3200 K for 4.5 ps, cooled it to 1400 K in 9 ps and then to 100 K, and relaxed it. r²SCAN at 500 eV (PAW, Γ point, dipole correction) then relaxed it for up to 12 steps, towards 0.12 eV/Å. Atoms tagged 0 stayed where the potentials put them, and those tagged 2 moved as one body. The undoped stacks' and crystalline oxides' values were calculated beforehand in the DFT code, with the same PAW files. A threshold shift is the vacuum step of a blank, which is the same stack with a layer of HfO₂, less this stack's.", "check_against_measurements": "This method missed its check: for six elements, differences between mean shifts were 0.32 V off, where 0.25 was allowed and predicting no change gives 0.44. That supports a large change's direction, and not its size. The other quantities are unchecked. No measured shift was compared for In. No measured shift was compared for Na.", "limits": "There is no silicon channel, gate metal or fixed charge, and the layer was put at the interface by hand. The potentials have no explicit long-range electrostatics. PET-MAD's energies favour large dipoles more than r²SCAN's do, so it probably exaggerates differences between layers. The slab's free faces can set its gap. The melt's height is fixed by an assumed volume for each oxide, which the added thickness mostly repeats.", "note": "This is one small glass. Its step scatters from glass to glass by 0.6 to 1.2 V, depending on the layer, so only the mean of many is a prediction. A state's shares are as the DFT code divides it among the atoms, and another division would give other shares.", "zero_of_the_shifts": "The blank only adds HfO₂ to HfO₂, which should shift nothing, yet its vacuum step lies 0.26 ± 0.05 V from that of the stack with no layer, for an unknown cause. So the zero of these shifts is unsure by about that much, and those from the blank were mostly more negative than the measured ones.", "threshold_shift_of_all_cells_V": {"mean": -0.918, "standard_error": 0.085, "cells": 128, "mean_from_the_stack_with_no_layer": -0.653}, "r2SCAN": {"vacuum_step_hafnia_less_silica_eV": -1.162, "slab_gap_eV": 3.001, "highest_filled_state_shares": {"Si": 0.0, "O": 0.95, "Hf": 0.05, "Na": 0.0, "In": 0.0}, "lowest_empty_state_shares": {"Si": 0.02, "O": 0.5, "Hf": 0.03, "Na": 0.04, "In": 0.4}, "threshold_shift_V": -0.382, "largest_force_left_eV_per_angstrom": 1.148, "dopants": {"In": {"effective_coordination_number": 4.42, "oxygen_bond_angstrom": 2.115, "share_of_its_oxygens_on_Si": 0.53, "share_of_its_oxygens_on_Hf": 0.47}, "Na": {"effective_coordination_number": 4.37, "oxygen_bond_angstrom": 2.433, "share_of_its_oxygens_on_Si": 0.56, "share_of_its_oxygens_on_Hf": 0.5}}, "Si_O_Si_bridges": 42, "oxygens_on_one_Si": 12, "O_O_bonds": 0}, "structure_from_the_learned_potentials": {"cell_angstrom": [10.5, 10.5, 29.0], "elements": "Si O Si Si Si O O O O Si O O Si O O O O O Si O O Si O O Si Si O Si O Si O O O O Si O O Si O Si O O O Si Si O Si Si Si O Si O O O Si O O O O O O O O Si O O O O O Si O O Hf O Hf O O O O O O Hf O O O Hf Hf O Hf O O Hf Hf Hf O O Hf O Hf O O Hf Hf Hf O Hf O O O Hf O O Hf Hf Hf O O O O O O Hf O O Hf O O O O O O O O O O Hf O O Hf Hf O O O O O Na In Na In O Na In O O In O Na O O O", "tags": "0000100111000100000111001101100111011011100001101100001110011011110010002212121222122121222221112111211221222211221221211221112222211111121111111111111111111111", "positions_angstrom": [[8.664, 9.329, 6.464], [10.185, 8.838, 6.404], [7.684, 6.596, 6.318], [7.259, 2.282, 8.743], [7.758, 8.704, 11.904], [2.057, 10.131, 6.386], [5.978, 1.662, 7.95], [2.507, 5.856, 11.538], [4.173, 7.727, 12.196], [2.808, 2.386, 9.316], [9.453, 3.037, 5.471], [3.985, 9.291, 7.861], [4.941, 5.082, 6.491], [0.563, 7.604, 10.729], [10.035, 4.465, 7.72], [1.264, 8.725, 8.449], [8.048, 9.364, 7.984], [1.68, 3.224, 8.517], [7.469, 8.053, 8.784], [4.165, 0.032, 12.851], [3.538, 7.353, 9.679], [1.22, 1.005, 11.454], [6.226, 5.941, 5.974], [8.746, 0.332, 5.854], [5.236, 4.42, 9.458], [3.865, 6.574, 11.064], [8.416, 2.32, 7.628], [9.05, 0.466, 10.575], [4.142, 3.244, 9.58], [5.539, 1.998, 6.404], [4.389, 0.881, 6.134], [0.285, 5.858, 12.728], [1.57, 10.013, 10.852], [7.829, 1.289, 9.905], [3.386, 0.126, 7.175], [2.308, 2.021, 10.811], [0.453, 5.029, 10.143], [2.026, 5.938, 6.338], [8.516, 10.152, 11.88], [4.76, 9.297, 12.038], [6.716, 3.695, 9.398], [6.88, 1.986, 5.481], [7.811, 8.13, 5.716], [4.512, 8.522, 9.162], [0.859, 4.606, 8.634], [10.228, 1.488, 10.991], [3.511, 4.338, 15.722], [1.22, 8.806, 6.828], [0.914, 6.107, 11.269], [5.038, 5.465, 10.729], [9.922, 4.499, 6.091], [8.8, 5.603, 5.695], [1.813, 5.718, 7.939], [5.887, 7.891, 8.643], [3.194, 9.699, 16.027], [4.288, 8.924, 15.136], [6.309, 9.095, 12.52], [4.932, 5.23, 8.094], [3.539, 5.602, 5.872], [9.798, 9.809, 9.702], [2.154, 5.226, 15.846], [0.9, 5.006, 5.574], [4.762, 9.538, 10.417], [0.693, 9.009, 9.919], [8.438, 7.697, 12.94], [7.756, 8.077, 10.388], [4.967, 3.49, 6.18], [1.839, 7.519, 6.085], [1.279, 1.087, 13.044], [8.409, 1.913, 6.057], [7.998, 6.759, 7.932], [3.024, 1.074, 8.418], [6.242, 5.2, 22.004], [7.354, 3.45, 21.713], [4.657, 10.386, 19.351], [10.075, 10.447, 21.516], [0.741, 1.761, 19.771], [7.684, 1.7, 23.527], [7.578, 1.811, 15.976], [4.876, 1.697, 23.479], [10.074, 3.442, 21.511], [3.578, 10.447, 23.102], [0.88, 3.576, 17.949], [2.106, 10.446, 21.71], [7.355, 10.452, 21.714], [1.988, 8.573, 18.259], [0.99, 1.697, 21.992], [5.963, 5.153, 19.907], [0.992, 8.697, 21.995], [2.434, 8.698, 23.525], [2.433, 1.7, 23.518], [8.83, 3.447, 23.1], [0.992, 5.196, 21.993], [9.953, 3.466, 19.424], [8.687, 3.699, 17.718], [8.654, 10.338, 17.703], [6.243, 8.701, 22.002], [5.95, 6.765, 17.975], [9.832, 6.945, 19.433], [8.698, 5.157, 19.826], [4.826, 10.45, 21.519], [4.563, 6.914, 19.447], [1.995, 5.304, 18.018], [8.829, 10.449, 23.102], [7.686, 5.198, 23.529], [1.813, 1.803, 17.644], [10.128, 1.698, 23.472], [4.876, 5.198, 23.478], [2.104, 6.947, 21.711], [6.24, 1.7, 22.002], [1.821, 8.836, 16.051], [3.398, 3.569, 17.225], [3.578, 6.946, 23.103], [3.576, 3.447, 23.102], [9.906, 10.467, 19.375], [10.073, 6.946, 21.512], [4.876, 8.697, 23.475], [3.42, 8.65, 19.763], [2.433, 5.197, 23.524], [0.471, 1.858, 16.064], [5.915, 1.688, 19.845], [8.832, 6.947, 23.103], [7.686, 8.703, 23.529], [8.726, 1.728, 19.444], [4.64, 3.34, 19.282], [0.715, 8.667, 19.875], [4.825, 6.947, 21.518], [10.128, 5.195, 23.468], [4.825, 3.447, 21.52], [2.105, 3.449, 21.707], [10.128, 8.692, 23.471], [8.456, 6.844, 17.91], [0.98, 10.44, 18.016], [5.982, 8.669, 19.762], [3.476, 1.634, 18.992], [7.35, 8.698, 18.057], [0.739, 6.938, 17.922], [7.354, 6.951, 21.719], [7.308, 1.62, 17.98], [7.333, 5.185, 18.384], [6.101, 10.495, 17.911], [8.76, 8.717, 19.622], [6.118, 3.447, 17.901], [4.823, 5.324, 15.574], [3.328, 6.99, 17.74], [10.336, 10.161, 15.96], [5.159, 7.286, 16.081], [1.988, 7.028, 14.467], [3.062, 1.486, 13.856], [0.743, 5.234, 19.837], [6.231, 3.528, 15.219], [9.335, 2.977, 15.813], [3.634, 9.739, 17.605], [3.464, 5.075, 19.435], [8.942, 5.894, 13.532], [3.773, 3.274, 14.515], [6.439, 10.179, 14.92], [6.925, 8.375, 16.114], [2.966, 0.798, 15.804], [8.365, 4.429, 14.692]]}, "structure_after_r2SCAN": {"cell_angstrom": [10.5, 10.5, 29.0], "elements": "Si O Si Si Si O O O O Si O O Si O O O O O Si O O Si O O Si Si O Si O Si O O O O Si O O Si O Si O O O Si Si O Si Si Si O Si O O O Si O O O O O O O O Si O O O O O Si O O Hf O Hf O O O O O O Hf O O O Hf Hf O Hf O O Hf Hf Hf O O Hf O Hf O O Hf Hf Hf O Hf O O O Hf O O Hf Hf Hf O O O O O O Hf O O Hf O O O O O O O O O O Hf O O Hf Hf O O O O O Na In Na In O Na In O O In O Na O O O", "tags": "0000100111000100000111001101100111011011100001101100001110011011110010002212121222122121222221112111211221222211221221211221112222211111121111111111111111111111", "positions_angstrom": [[8.664, 9.329, 6.464], [10.185, 8.838, 6.404], [7.684, 6.596, 6.318], [7.259, 2.282, 8.743], [7.883, 8.539, 11.844], [2.057, 10.131, 6.386], [5.978, 1.662, 7.95], [2.523, 5.747, 11.41], [4.318, 7.439, 12.137], [2.809, 2.385, 9.302], [9.453, 3.037, 5.471], [3.985, 9.291, 7.861], [4.941, 5.082, 6.491], [0.624, 7.622, 10.724], [10.035, 4.465, 7.72], [1.264, 8.725, 8.449], [8.048, 9.364, 7.984], [1.68, 3.224, 8.517], [7.469, 8.053, 8.784], [3.97, -0.55, 12.934], [3.558, 7.301, 9.615], [1.226, 1.058, 11.476], [6.226, 5.941, 5.974], [8.746, 0.332, 5.854], [5.257, 4.363, 9.41], [3.888, 6.438, 10.943], [8.416, 2.32, 7.628], [9.06, 0.458, 10.603], [4.178, 3.184, 9.522], [5.539, 1.998, 6.404], [4.389, 0.881, 6.134], [0.456, 5.946, 12.795], [1.535, 10.055, 10.882], [7.835, 1.297, 9.929], [3.386, 0.126, 7.175], [2.304, 2.041, 10.787], [0.422, 5.059, 10.129], [2.026, 5.938, 6.338], [8.617, 10.02, 11.87], [4.832, 9.006, 12.031], [6.751, 3.696, 9.369], [6.88, 1.986, 5.481], [7.811, 8.13, 5.716], [4.512, 8.522, 9.162], [0.859, 4.606, 8.634], [10.192, 1.504, 11.119], [4.864, 3.602, 15.178], [1.22, 8.806, 6.828], [0.923, 6.114, 11.272], [5.071, 5.357, 10.68], [9.922, 4.499, 6.091], [8.8, 5.603, 5.695], [1.813, 5.718, 7.939], [5.887, 7.891, 8.643], [4.606, 8.959, 15.484], [5.876, 8.326, 14.72], [6.41, 8.968, 12.337], [4.932, 5.23, 8.094], [3.539, 5.602, 5.872], [9.837, 9.891, 9.646], [3.456, 4.382, 15.361], [0.9, 5.006, 5.574], [4.722, 9.463, 10.45], [0.692, 9.032, 9.922], [8.534, 7.445, 12.803], [7.891, 7.999, 10.316], [4.967, 3.49, 6.18], [1.839, 7.519, 6.085], [1.418, 1.216, 13.073], [8.409, 1.913, 6.057], [7.998, 6.759, 7.932], [3.024, 1.074, 8.418], [7.71, 4.199, 21.4], [8.822, 2.45, 21.109], [6.148, 9.433, 18.736], [11.543, 9.447, 20.912], [2.193, 0.726, 19.2], [9.153, 0.7, 22.923], [9.01, 0.858, 15.374], [6.344, 0.697, 22.875], [11.542, 2.442, 20.907], [5.046, 9.447, 22.498], [2.412, 2.604, 17.496], [3.574, 9.446, 21.106], [8.824, 9.452, 21.11], [3.439, 7.616, 17.673], [2.459, 0.696, 21.388], [7.463, 4.153, 19.259], [2.46, 7.697, 21.391], [3.902, 7.698, 22.921], [3.901, 0.699, 22.914], [10.298, 2.447, 22.496], [2.46, 4.196, 21.39], [11.384, 2.479, 18.836], [10.169, 2.63, 17.158], [10.079, 9.32, 17.101], [7.711, 7.701, 21.398], [7.407, 5.823, 17.364], [11.3, 5.941, 18.831], [10.146, 4.172, 19.17], [6.294, 9.45, 20.915], [6.035, 5.951, 18.865], [3.46, 4.338, 17.514], [10.298, 9.449, 22.498], [9.155, 4.198, 22.925], [3.224, 0.781, 17.269], [11.596, 0.698, 22.868], [6.345, 4.198, 22.874], [3.572, 5.947, 21.107], [7.708, 0.7, 21.399], [3.3, 7.984, 15.458], [4.965, 2.918, 16.72], [5.047, 5.946, 22.499], [5.044, 2.447, 22.498], [11.312, 9.444, 18.805], [11.541, 5.946, 20.908], [6.344, 7.696, 22.871], [4.877, 7.662, 19.186], [3.901, 4.197, 22.92], [1.842, 1.059, 15.586], [7.391, 0.688, 19.2], [10.3, 5.947, 22.499], [9.154, 7.703, 22.925], [10.188, 0.714, 18.861], [6.137, 2.447, 18.662], [2.152, 7.682, 19.281], [6.293, 5.947, 20.915], [11.596, 4.195, 22.864], [6.293, 2.447, 20.916], [3.573, 2.449, 21.103], [11.596, 7.692, 22.867], [9.964, 5.862, 17.264], [2.336, 9.44, 17.433], [7.453, 7.714, 19.144], [4.953, 0.728, 18.409], [8.817, 7.665, 17.472], [2.207, 5.989, 17.33], [8.822, 5.95, 21.115], [8.792, 0.643, 17.358], [8.82, 4.191, 17.674], [7.547, 9.471, 17.21], [10.173, 7.697, 19.031], [7.593, 2.46, 17.266], [6.146, 4.56, 14.827], [4.811, 6.058, 17.143], [11.688, 9.354, 15.38], [6.418, 6.463, 15.55], [2.735, 6.115, 14.052], [3.329, 1.11, 13.892], [2.184, 4.287, 19.26], [7.488, 2.577, 14.612], [10.648, 2.159, 15.096], [5.029, 8.847, 17.088], [4.927, 4.172, 18.957], [9.314, 5.894, 14.02], [4.855, 2.466, 14.025], [7.909, 9.354, 14.714], [8.484, 7.188, 15.438], [4.244, 0.065, 15.556], [9.417, 4.024, 14.794]]}, "run_times": ["melt and quench of 2 cells with the learned potential PET-MAD, 64 runs (160 atoms): 1,886 to 6,805 s each on 4 vCPUs (AMD EPYC, Intel Xeon).", "r²SCAN relaxation, 128 runs (160 atoms): 115 to 591 s each on 16 vCPUs (AMD EPYC, Intel Xeon).", "HSE06 single point, 4 runs (160 atoms): 429 to 851 s each on 16 vCPUs (AMD EPYC, Intel Xeon)."]}